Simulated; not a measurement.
{"formula": "Nb2CoRh", "space_group": "P4/mmm", "property": "altermagnetism and spin splitting", "method": {"name": "r²SCAN", "program": "dft", "known_error": "Its classing of a given order agreed with a second analysis for all 137 antiferromagnets in our tests, so it is as sure as the calculated order and structure."}, "notes": ["In the calculated order, spins are opposed in all of the Co–Co pairs at 2.87 Å and in none at 4.06 Å. The real crystal's pattern can be another.", "The remaining notes are on the crystal's structure and ground state.", "r²SCAN puts the magnetic metals Cr, Fe and Co too low in energy beside many of their compounds, so one that has been made can seem unstable, most of all where that element is among its competing phases.", "r²SCAN can give a metal moments that are too large, or that the real one lacks, and can choose the wrong order."], "structure": {"cell": {"a": 2.868, "c": 7.316}, "sites": [["Nb", "2g", 0, 0, 0.2381], ["Co", "1c", 0.5, 0.5, 0], ["Rh", "1d", 0.5, 0.5, 0.5]], "relaxed_in": "r²SCAN", "starting_structure": "a calculated one from the Alexandria database"}, "values": {"is_altermagnet": false, "largest_spin_moment_within_a_sphere_μB": 1.5}, "ground_state": {"method": "r²SCAN", "program": "dft", "energy_above_hull_meV_per_atom": 53, "magnetic_order": "antiferromagnetic"}, "notes_on_the_results": {"notes": ["It isn't an altermagnet, since a translation takes one spin's atoms to the other's, which makes the two spins' bands the same at every k-point. None of the orders that were searched is one."]}}